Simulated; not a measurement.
{"formula": "AuRhS2", "space_group": "C2/c", "property": "band gap", "method": {"name": "HSE06, without phonons or spin–orbit coupling, but for the values that name the coupling", "program": "dft", "known_error": "In our tests on 13 compounds of Ru, Rh or Os without moments, to which it gave under 2.3 eV, HSE06's gap was always wider than the measured one, by 0.35 eV on average."}, "notes": ["HSE06's band edges were sought on its k-mesh, at points where the ground state's bands lie at or near their edges, and where its own levels pointed to a narrower gap. So a place that symmetry doesn't fix is usually taken from those bands, and is only rough.", "The change that spin–orbit coupling makes to the gap is from HSE06 made self-consistent with it.", "Coordinates of k are in the reciprocal axes of the conventional cell."], "structure": {"cell": {"a": 14.077, "b": 3.55, "c": 6.176, "beta": 106.69}, "sites": [["Au", "4a", 0, 0, 0], ["Rh", "4c", 0.25, 0.25, 0], ["S", "8f", 0.1614, 0.237, 0.6109]], "relaxed_in": "r²SCAN", "starting_structure": "a calculated one from the Alexandria database"}, "values": {"band_gap_eV": 1.05, "gap_type": "indirect", "valence_top_at": "near k = (0, 0.39, 0)", "conduction_bottom_at": "near k = (0.16, 0.01, −0.36)", "least_direct_gap_eV": 1.23, "least_direct_gap_at": "near k = (0, 0.47, 0)", "band_gap_with_spin_orbit_eV": 1.0, "least_direct_gap_with_spin_orbit_eV": 1.16}, "ground_state": {"method": "r²SCAN", "program": "dft", "energy_above_hull_meV_per_atom": 70, "band_gap_eV": 0.42, "band_gap_with_spin_orbit_eV": 0.39, "magnetic_order": "none"}, "notes_on_the_results": {"notes": ["The remaining notes are on the crystal's structure and ground state.", "The crystal lies 70 meV per atom above another structure of this formula, one from OQMD in space group R-3m."]}, "run_times": {"this_property": ["HSE06 single point with band energies, 2 runs (8 atoms): 11 s (36 k-points, bands at 4 k-points) and 34 s (135 k-points, bands at 10 k-points) on 16 vCPUs.", "HSE06+SOC single point with band energies (8 atoms, 36 k-points, bands at 4 k-points): 60 s on 16 vCPUs (AMD EPYC).", "Together these used 28 vCPU-minutes."]}}